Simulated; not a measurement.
{"series": "Core levels after adsorption of the hydrides of Si, P, S and Cl on hydroxylated monoclinic ZrO₂(-111), with 4.5 bridging OH per nm²", "what_changes": "the element", "about": "These values are gathered from the members' own records, and the series may have further members that aren't given here. A pair of members is compared in the methods that have both. The methods disagree on it if two put it in opposite orders, each by more than any stated margin, and it's otherwise too close to tell if one is within that margin. Signs are counted likewise. A percentage is null where the mean size is within the margin. Agreement between methods doesn't show that they're right.", "quantities": [{"quantity": "shift of the named atom's line from the free molecule's, in eV", "methods_and_checks": ["Plane-wave PAW DFT in VASP 6.6.1, as the difference of total energies with and without a core hole, corrected on a surface for the hole's periodic images. Each functional takes the same structure, which r²SCAN+rVV10 in our DFT code relaxed, mostly from a learned potential's proposal. Each element's binding energies are tied to one measured line, so the functionals' agreement on their size shows little, and it's their changes between members that test them. The runs have a frozen core, and on our test molecules r²SCAN's 2p shifts of Al, Si, P and S were on average 6 to 7% larger than all-electron PySCF's, by up to 0.6 eV, and some metals' were off by as large a share or more. A small shift whose initial- and final-state parts nearly cancel can be off by a larger one. A member with unlike atoms of an element gives the sort that its note names. Unless the quantity names an element, that atom can be of another element from one member to the next, as the one that binds comes first. Outside metals each face has its own zero, its vacuum level, so a change of binding energy between faces includes that of their potentials, and spectra wouldn't show it as it stands. Members can differ in their site and coverage, and their own records have the known errors."], "members": [{"member": "SiH4", "note": "2p3/2 of Si in SiH4, bonded to 4 H, and to 2 O of the surface; counted from free SiH4's Si bonded to 4 H; its sort is unchecked against measurements", "r²SCAN": -1.88, "HSE06": -1.8, "PBEsol": -1.96}, {"member": "PH3", "note": "2p3/2 of P in PH3, bonded to 3 H, and to Zr of the surface; counted from free PH3's P bonded to 3 H; its sort is unchecked against measurements", "r²SCAN": -0.86, "HSE06": -0.8, "PBEsol": -0.94}, {"member": "H2S", "note": "2p3/2 of S in H2S, bonded to 2 H, and to Zr of the surface; counted from free H2S's S bonded to 2 H; its sort is unchecked against measurements", "r²SCAN": -1.51, "HSE06": -1.44, "PBEsol": -1.59}], "agreement": {"margin": 0.1, "all methods": {"on_each_member's_sign": {"agree": 3, "disagree": 0}, "on_each_pair's_order": {"agree": 3, "disagree": 0}}, "HSE06 against r²SCAN": {"on_each_member's_sign": {"agree": 3, "disagree": 0}, "on_each_pair's_order": {"agree": 3, "disagree": 0}, "mean_difference": 0.07, "mean_absolute_difference_as_percent_of_the_mean_size": 4.9, "mean_absolute_difference_in_changes_between_members_as_percent_of_their_mean_size": 2.0}, "PBEsol against r²SCAN": {"on_each_member's_sign": {"agree": 3, "disagree": 0}, "on_each_pair's_order": {"agree": 3, "disagree": 0}, "mean_difference": -0.08, "mean_absolute_difference_as_percent_of_the_mean_size": 5.6, "mean_absolute_difference_in_changes_between_members_as_percent_of_their_mean_size": 0.0}}}, {"quantity": "shift from the substrate's own line, of a surface atom that the species has changed, in eV", "methods_and_checks": ["Plane-wave PAW DFT in VASP 6.6.1, as the difference of total energies with and without a core hole, corrected on a surface for the hole's periodic images. Each functional takes the same structure, which r²SCAN+rVV10 in our DFT code relaxed, mostly from a learned potential's proposal. Each element's binding energies are tied to one measured line, so the functionals' agreement on their size shows little, and it's their changes between members that test them. The runs have a frozen core, and on our test molecules r²SCAN's 2p shifts of Al, Si, P and S were on average 6 to 7% larger than all-electron PySCF's, by up to 0.6 eV, and some metals' were off by as large a share or more. A small shift whose initial- and final-state parts nearly cancel can be off by a larger one. A member with unlike atoms of an element gives the sort that its note names. Unless the quantity names an element, that atom can be of another element from one member to the next, as the one that binds comes first. Outside metals each face has its own zero, its vacuum level, so a change of binding energy between faces includes that of their potentials, and spectra wouldn't show it as it stands. Members can differ in their site and coverage, and their own records have the known errors."], "members": [{"member": "SiH4", "note": "1s of surface O bonded to 3 Zr, and to Si of the species; its sort is unchecked against measurements", "r²SCAN": 0.28, "HSE06": 0.32, "PBEsol": 0.28}, {"member": "PH3", "note": "3d5/2 of surface Zr bonded to 6 O, and to P of the species; its sort is unchecked against measurements", "r²SCAN": -0.27, "HSE06": -0.29, "PBEsol": -0.25}, {"member": "H2S", "note": "3d5/2 of surface Zr bonded to 6 O, and to S of the species; its sort is unchecked against measurements", "r²SCAN": -0.24, "HSE06": -0.25, "PBEsol": -0.23}], "agreement": {"margin": 0.1, "all methods": {"on_each_member's_sign": {"agree": 3, "disagree": 0}, "on_each_pair's_order": {"agree": 2, "disagree": 0, "too_close_to_tell": 1}}, "HSE06 against r²SCAN": {"on_each_member's_sign": {"agree": 3, "disagree": 0}, "on_each_pair's_order": {"agree": 2, "disagree": 0, "too_close_to_tell": 1}, "mean_difference": 0.00333, "mean_absolute_difference_as_percent_of_the_mean_size": 8.9, "mean_absolute_difference_in_changes_between_members_as_percent_of_their_mean_size": 10.9}, "PBEsol against r²SCAN": {"on_each_member's_sign": {"agree": 3, "disagree": 0}, "on_each_pair's_order": {"agree": 2, "disagree": 0, "too_close_to_tell": 1}, "mean_difference": 0.01, "mean_absolute_difference_as_percent_of_the_mean_size": 3.8, "mean_absolute_difference_in_changes_between_members_as_percent_of_their_mean_size": 3.6}}}]}